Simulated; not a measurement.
{"formula": "Si", "space_group": "P6_3/mmc", "property": "phonon-limited carrier mobility", "of": {"carriers": "holes"}, "method": {"name": "Iterated Boltzmann equation with all phonons and electron–phonon matrix elements in PBEsol at the structure given, dipoles and quadrupoles included, on bands that our own script fitted to HSE06's, with spin–orbit coupling in the bands but not in the permittivities", "program": "ABINIT 10.8.3, and our DFT code for HSE06's bands", "known_error": "It leaves out defects, dopants and two-phonon scattering, and in our tests on ten mobilities it gave 0.7 to 3.2 times the measured value, and typically 1.7 times."}, "notes": ["The conductivity mass is the harmonic mean over three axes.", "Values without an axis are means over directions.", "The acoustic phonons' share is that of the resistivity's mean over directions, on the coarser mesh of wavevectors."], "caution": "Some of these results are doubtful; see the notes after them.", "values": {"drift_mobility_300K_cm2_per_V_s": 1300, "drift_mobility_by_axis_300K_cm2_per_V_s": {"a": 1500, "c": 990}, "weighted_mobility_300K_cm2_per_V_s": 390, "diffusion_coefficient_300K_cm2_per_s": 34, "momentum_relaxation_time_300K_fs": 330, "acoustic_branches_share_of_resistance_to_nearest_5_percent": 35, "conductivity_mass_300K_in_electron_masses": 0.44, "conductivity_mass_by_axis_300K_in_electron_masses": {"a": 0.39, "c": 0.58}, "density_of_states_mass_of_all_valleys_300K_in_electron_masses": 0.45, "effective_density_of_states_300K_1e19_per_cm3": 0.75, "modelled_seebeck_coefficient_at_1e18_per_cm3_300K_microvolt_per_K": 330, "modelled_highest_power_factor_300K_microwatt_per_cm_K2": 35, "electronic_permittivity": 11.9, "static_permittivity": 11.9}, "structure": {"cell": {"a": 3.832, "c": 6.341}, "sites": [["Si", "4f", "1/3", "2/3", 0.0631]], "relaxed_in": "r²SCAN", "starting_structure": "a calculated one from the Materials Project"}, "ground_state": {"method": "r²SCAN", "program": "our DFT code", "energy_above_hull_meV_per_atom": 13, "magnetic_order": "none"}, "notes_on_the_results": {"notes": ["The holes lie in one valley at Γ. The band nearest the gap holds 89% of the holes, and the next bands hold the rest.", "The permittivities are PBEsol's, with its gap widened by 0.66 eV, as much as HSE06 widens it between PBEsol's edges. The atoms' motion adds next to nothing to the permittivity, so the optical phonons set up almost no electric field.", "The Seebeck coefficient and the power factor are from a model with these carriers alone, in which the conductivity is a power of the energy, fitted to the Boltzmann equation's solution. The power factor is the highest within the doping that the model covers, at about 6 × 10¹⁸ per cm³. The model leaves out scattering by dopants, screening by their carriers, and phonon drag. In our tests on 19 samples of seven crystals, within the doping that it covers, it gave 0.3 to 1.4 times the measured Seebeck coefficients, and typically 0.8 times. It gave 1.2 to 6 times four measured power factors. With a third as many wavevectors the power factor is 9% higher.", "With PBEsol's own bands (conductivity mass 0.46 mₑ) and electronic permittivity (13.8), the mobility would be about the same. With a third as many wavevectors for the carriers, the mobility is 3% higher. That is for the mean. The coarser mesh gives 1,500 in the basal plane and 1,000 along c.", "The remaining notes are on the crystal's structure and ground state.", "Another structure of this formula, a measured one (COD 4104917) in space group Fd-3m, lies 13 meV per atom below the crystal.", "At its size, the gap in r²SCAN is typically 20 to 40% too narrow, by our tests, and can be under half the real one."]}, "run_times": {"this_property": ["ABINIT, PBEsol search for band valleys with its ground state (4 atoms, bands with spin–orbit coupling): 64 s on 32 vCPUs (Intel Xeon).", "ABINIT, PBEsol DFPT electron–phonon coupling with its ground state and iterative Boltzmann mobilities (4 atoms, 48-point q-mesh, k-meshes up to 86×86×44 near the band edge, bands with spin–orbit coupling): 17 min on 60 vCPUs (AMD EPYC)."]}}